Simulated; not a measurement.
{"formula": "CaSn2Cl6", "space_group": "P2_1/c", "property": "Mössbauer parameters", "of": {"nucleus": "119Sn"}, "method": {"name": "r²SCAN+rVV10", "program": "dft", "known_error": "In our tests its isomer shifts missed 27 measured ones by 0.12 mm/s on average, and its splittings were typically a quarter off, and too large for tin(II)."}, "notes": ["The parameters are for atoms at rest. Velocities are for the γ ray of 23.87 keV. The splitting has the sign of eQVzz, for the excited level's tabulated quadrupole moment Q of −132 mb (Stone, IAEA, INDC(NDS)-0833, 2021).", "The isomer shift is against CaSnO₃ or SnO₂, from the density at the nucleus by a straight line that is fitted to the measured shifts of 27 sites. How well it ranks similar crystals hasn't been tested.", "Spin–orbit coupling is left out, which can move the gradients at and beside Sn. In our tests it moved some heavy elements' by next to nothing, and Bi's in Bi₂Se₃ by over half.", "The remaining notes are on the crystal's structure and ground state.", "The gap of a halide in r²SCAN+rVV10 is typically 25 to 35% too narrow, by our tests."], "caution": "The crystal's structure or ground state is in some doubt; see the notes after the results.", "structure": {"cell": {"a": 7.342, "b": 5.192, "c": 14.561, "beta": 119.32}, "sites": [["Ca", "2a", 0, 0, 0], ["Sn", "4e", 0.3271, -0.0781, 0.8307], ["Cl", "4e", 0.0941, 0.2624, 0.8646], ["Cl", "4e", 0.28, 0.2472, 0.1813], ["Cl", "4e", 0.3679, 0.7382, 0.544]], "relaxed_in": "r²SCAN+rVV10", "starting_structure": "a calculated one from the Alexandria database"}, "values": {"sites": {"Sn": {"isomer_shift_mm_per_s": 4.0, "quadrupole_splitting_mm_per_s": 0.73, "Vzz_1e21_V_per_m2": -8.82, "asymmetry": 0.12, "Vzz_axis": "at 45° to its shortest bond (to Cl)"}}}, "ground_state": {"method": "r²SCAN+rVV10", "program": "dft", "energy_above_hull_meV_per_atom": 22, "magnetic_order": "none"}, "notes_on_the_results": {"notes": ["By Löwdin's projections, Sn's valence shell holds 1.91 s and 1.35 p electrons, of which the p orbital along the axis of Vzz holds 0.51 electrons, and the two across it 0.42 each on average. These counts move charge from anions to cations, so they compare only between sites with like neighbours, and to about 0.03 electron. In our tests an imbalance of under 0.2 electron followed the gradient poorly. In a few test crystals an s electron was worth about +3.6 mm/s of shift, and a p electron −0.4.", "The remaining notes are on the crystal's structure and ground state.", "The crystal's relaxation moved far from the starting structure."]}, "run_times": {"this_property": ["r²SCAN+rVV10 single point with electric field gradients (18 atoms, 80 k-points): 8 s on 16 vCPUs (AMD EPYC).", "r²SCAN+rVV10 single point (18 atoms, 80 k-points): 8 s on 16 vCPUs (AMD EPYC).", "Together these used 4.3 vCPU-minutes."]}}